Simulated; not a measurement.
{"formula": "KCuCl3", "space_group": "P2_1/c", "property": "magnetic ground state among collinear orders", "method": {"name": "r²SCAN+U+rVV10 (U = 3 eV on Cu)", "program": "dft", "known_error": "It can choose the wrong order, or give one to a crystal that really has none, and on three antiferromagnets of divalent Cu in our tests, r²SCAN with a U made the strongest coupling 1.3 to 1.9 times the measured one. Its competing phases and elements may have used one too. Put on one zero, their energies agreed within 0.13 meV per atom in nine of ten, but about one magnetic run in fifty ended in another state."}, "notes": ["The moments are spins alone, and a site's is that within a sphere whose radius is about 0.4 of its atom's shortest bond.", "A label such as Cl1 counts that element's sites, in the structure's order.", "In our tests on five chlorides and bromides, the gap in r²SCAN with a U was up to 1.5 eV too narrow."], "caution": "Some of these results are doubtful; see the notes after them.", "structure": {"cell": {"a": 3.888, "b": 12.194, "c": 10.542, "beta": 76.35}, "sites": [["K", "4e", 0.4954, 0.1646, -0.0069], ["Cu", "4e", 0.2205, 0.0505, 0.6361], ["Cl", "4e", -0.1537, 0.1957, 0.6766], ["Cl", "4e", 0.099, 0.4988, 0.346], ["Cl", "4e", 0.359, 0.0879, 0.4163]], "relaxed_in": "r²SCAN+U+rVV10 (U = 3 eV on Cu)", "starting_structure": "a calculated one from the Materials Project"}, "values": {"magnetic_order": "antiferromagnetic", "kind_of_order_is_decided_in_this_method": true, "net_moment_μB_per_formula_unit": 0.0, "site_moments_μB": {"Cu": [0.58, -0.58], "Cl1": [0.09, -0.09], "Cl2": [0.08, -0.08], "Cl3": [0.15, -0.15]}, "list_of_orders": [{"order": "the ground state's order (spins opposed in none of the Cu–Cu pairs at 3.40 Å, all at 3.88 Å and all at 6.63 Å)", "energy_meV_per_magnetic_atom": -8.2}, {"order": "spins opposed in none of the Cu–Cu pairs at 3.40 Å, none at 3.88 Å and half at 6.63 Å", "energy_meV_per_magnetic_atom": -7.9}, {"order": "spins opposed in none of the Cu–Cu pairs at 3.40 Å, all at 3.88 Å and none at 6.63 Å", "energy_meV_per_magnetic_atom": -7.8}, {"order": "spins opposed in all of the Cu–Cu pairs at 3.40 Å, 1/3 at 3.88 Å and none at 6.63 Å", "energy_meV_per_magnetic_atom": -7.7}, {"order": "parallel spins", "energy_meV_per_magnetic_atom": 0}]}, "ground_state": {"method": "r²SCAN+U+rVV10", "program": "dft", "energy_above_hull_meV_per_atom": 23}, "notes_on_the_results": {"notes": ["By their coarse meshes of k-points, the list's energies can be several meV off.", "The crystal's relaxation moved far from the starting structure.", "The crystal lies 23 meV per atom above another structure of this formula, a measured one (COD 1528208) in space group P2_1/c too but with its atoms arranged differently.", "Spins are parallel out to 3.40 Å, and opposed in all of the Cu–Cu pairs at 3.88 Å. The spins form (100) layers 1.7 to 2.1 Å apart, two up and two down.", "This is the lowest state found from 19 collinear starts. The list's distances and energies, per Cu, are from rougher runs with fewer k-points, on the structure relaxed from parallel spins. With the full k-points, and relaxed only where that promised a gain, this state lies 8.2 meV per Cu below parallel spins. Relaxing this order promised next to no gain, so its structure is the one to which the parallel start relaxed. The list leaves out further states, from −7.3 up.", "The electrons with a U may settle in several states, and this is the lowest that a search found in this cell."]}}